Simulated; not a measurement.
{"formula": "Sc2Bi", "space_group": "I4/mmm", "property": "Bader charges", "method": {"name": "r²SCAN, with Bader's analysis of the density", "program": "our DFT code", "known_error": "In our tests on over 100 crystals, our DFT code's and VASP's mean charges of an element differed by 0.01 e in the median, and by about 0.3 e at most, in perchlorates, where our DFT code's match a calculation with all the electrons."}, "notes": ["Sites are numbered by element in the order of the structure's list, and are given only where an element's atoms differ by 0.05 e or more.", "A Bader charge is not an oxidation state: in a salt it's usually smaller, and in an alloy it also counts how the atoms share the space.", "Our own script averages the atoms' charges, and gives any maximum of the density on a bond between two like atoms of a non-metal or metalloid to those atoms.", "Electrons between the atoms, as in an electride, count as an atom's unless the density has a maximum there.", "The values leave out spin–orbit coupling.", "The remaining notes are on the crystal's structure and ground state.", "r²SCAN can give a metal moments that are too large, or that the real one lacks, and can choose the wrong order."], "caution": "The crystal's structure or ground state is in some doubt; see the notes after the results.", "values": {"mean_charges_e": {"Sc": 1.04, "Bi": -2.09}, "charges_of_unlike_sites_e": {"Sc1": 0.87, "Sc2": 1.22}, "mean_basin_volumes_Å3": {"Sc": 16.0, "Bi": 42.5}}, "structure": {"cell": {"a": 4.334, "c": 15.874}, "sites": [["Sc", "4c", 0, 0.5, 0], ["Sc", "4e", 0, 0, 0.1703], ["Bi", "4e", 0, 0, 0.3593]], "relaxed_in": "r²SCAN", "starting_structure": "a calculated one from the Open Quantum Materials Database"}, "ground_state": {"method": "r²SCAN", "program": "our DFT code", "energy_above_hull_meV_per_atom": 29, "magnetic_order": "ferromagnetic"}, "notes_on_the_results": {"notes": ["The remaining notes are on the crystal's structure and ground state.", "The crystal lies 29 meV per atom above another structure of this formula, one built by analogy with a form of Sc₂Sb, in space group P4/nmm."]}, "run_times": {"this_property": ["Our DFT code, r²SCAN single point with Bader charges (6 atoms, 576 k-points, spin-polarised): 71 s on 4 vCPUs (Intel Xeon)."]}}